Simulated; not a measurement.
{"formula": "SrAg2HfF8", "space_group": "Pmmm", "property": "refractive index and optical absorption", "method": {"name": "r²SCAN by independent particles, moved to HSE06's gap, without excitons, local fields, phonons or spin–orbit coupling", "program": "dft", "known_error": "In our tests on 54 crystals with direct gaps over 1.2 eV, it missed the refractive index measured below the gap by 3% on average, while Abbe numbers were about a quarter too high, and absorption near the edge was often only half the measured."}, "notes": ["The onsets rest on HSE06's gap, which is too narrow in such halides, and leave out excitons, which lower a real edge and so take back part of that error. In our tests on five, that gap lay from 1.5 eV under the measured edge of absorption to 0.3 above it.", "The remaining notes are on the crystal's structure and ground state.", "r²SCAN puts Cu's and Ag's filled d levels too high, so such a compound's gap is typically 1 to 2 eV too narrow, and can close."], "caution": "Some of these results are doubtful; see the notes after them.", "structure": {"cell": {"a": 3.805, "b": 5.875, "c": 7.804}, "sites": [["Ag", "2q", 0, 0, 0.2442], ["Sr", "1f", 0.5, 0.5, 0], ["Hf", "1h", 0.5, 0.5, 0.5], ["F", "2m", 0, 0.251, 0], ["F", "2n", 0, 0.3059, 0.5], ["F", "4v", 0.5, 0.2862, 0.2919]], "relaxed_in": "r²SCAN", "starting_structure": "a calculated one from the Alexandria database"}, "values": {"refractive_index_at_long_wavelengths": 1.58, "electronic_permittivity": 2.51, "refractive_index_at_589_nm": 1.6, "refractive_index_at_589_nm_by_polarisation": {"along a": 1.59, "along b": 1.6, "along c": 1.6}, "birefringence_at_long_wavelengths": 0.008, "birefringence_at_589_nm": 0.009, "abbe_number": 68, "onset_of_direct_absorption_at_1_per_μm_eV": 5.74, "onset_above_band_gap_eV": 1.28, "onset_of_direct_absorption_at_10_per_μm_eV": 6.45, "direct_absorption_at_589_nm_per_μm": 0, "efficiency_of_an_ideal_solar_cell_0.5_μm_thick_by_direct_absorption_percent": 0.0}, "ground_state": {"method": "r²SCAN", "program": "dft", "energy_above_hull_meV_per_atom": 74, "magnetic_order": "none"}, "notes_on_the_results": {"notes": ["Every transition is moved up by 1.57 eV, which makes the least direct gap 4.51 eV, as in HSE06. The band gap in HSE06 is 4.46 eV, and without phonons nothing is absorbed between the two.", "The transition across r²SCAN's least direct gap, at Γ, is forbidden or nearly so: its Kane energy 2|p|²/m is under 0.01 eV. No transition at that point up to 3.0 eV higher has a mean Kane energy of 1 eV.", "Direct absorption that is under 1 per μm, but can still matter in a thick piece, begins at the least direct gap of 4.51 eV.", "Some polarisation reaches 1 per μm at 5.29 eV, and at 5.77 eV all of them do, a spread of 0.49 eV. By axis, it is first reached at 5.76 eV along a, 5.29 eV along b and 5.77 eV along c. In between, the strongest absorption falls back to 1.0 per μm, at 5.60 eV.", "Up to 12 eV, the mean ε₂, smoothed by 0.1 eV, has peaks of 0.56 at 6.5 eV and 2.4 at 10.6 eV.", "Spin–orbit coupling, which is left out, narrows the least direct gap by 0.08 eV, and may move the onsets by as much."]}, "run_times": {"this_property": ["HSE06 single point with band energies (12 atoms, 72 k-points, bands at 4 k-points): 23 s on 16 vCPUs (AMD EPYC).", "r²SCAN single point with independent-particle optics (12 atoms, 96 k-points, 48-point k-mesh for the optics, 113 bands, k·p interpolation between the k-points): 43 s on 4 vCPUs (AMD EPYC).", "r²SCAN single point with independent-particle optics (12 atoms, 96 k-points, 1 k-point for the optics, 30 empty bands): 16 s on 4 vCPUs (AMD EPYC).", "Together these used 10 vCPU-minutes."]}}